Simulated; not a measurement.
{"formula": "Ni7In2GaAs2", "space_group": "C2/m", "property": "relaxed structure and formation energy", "method": {"name": "r²SCAN", "program": "dft", "known_error": "On alloys and other crystals with few anions or none in our tests, it missed measured formation enthalpies by 0.05 eV per atom and volumes by 1.5% on average. Its competing phases and elements may have used any of our builds. Put on one zero, their energies agreed within 0.13 meV per atom in nine of ten, but about one magnetic run in fifty ended in another state."}, "notes": ["A learned potential took the relaxation's first steps, and DFT finished it. No distortion of lower symmetry was looked for, except any that an order of spins or orbitals brings, so the crystal may be unstable against one.", "The hull is built from a list of measured and predicted phases of these elements, in the same method. Most of those were relaxed by a learned potential and then loosely by DFT, which in a few left the potential's cell as it was.", "In our tests the cohesive energies of 22 transition metals missed by 0.4 eV per atom on average, and a compound carries its elements' errors in proportion.", "The states at the Fermi level are averaged over about 0.1 eV.", "A label such as Ni1 counts that element's sites, in the structure's order.", "Our list of phases has no other structure of this formula, so none was compared."], "values": {"formation_energy_eV_per_atom": -0.182, "energy_above_hull_meV_per_atom": 102, "cohesive_energy_eV_per_atom": 4.01, "band_gap_eV": 0.0, "states_at_fermi_level_per_eV_per_atom": 0.37, "unenhanced_sommerfeld_coefficient_mJ_per_K2_per_mol_of_atoms": 0.87, "density_g_per_cm3": 8.2, "volume_Å3_per_atom": 14.51, "magnetic_order": "none", "dimensions_of_bonding": 3, "is_polar": false, "nearest_neighbours_Å": {"Ni–As": 2.31, "Ni–Ga": 2.51, "Ni–In": 2.51, "Ni–Ni": 2.51}, "neighbours": {"Ni1": "8 Ni at 2.51 Å and 4 Ga (2 at 2.54 and 2 at 2.55 Å) [cuboctahedron]", "Ni2": "1 As at 2.32 Å, 5 In at 2.51 to 2.81 Å and 1 Ni at 2.74 Å", "Ni3": "2 As at 2.31 Å, 6 Ni (2 at 2.51, 1 at 2.54 and 3 at 2.55 Å) and 2 Ga at 2.51 Å", "In": "5 Ni at 2.51 to 2.81 Å, 1 In at 3.02 Å and 4 As (1 at 3.33, 2 at 3.35 and 1 at 3.38 Å)", "Ga": "12 Ni (8 at 2.51, 2 at 2.54 and 2 at 2.55 Å) [cuboctahedron]", "As": "5 Ni (4 at 2.31 and 1 at 2.32 Å) and 4 In (1 at 3.33, 2 at 3.35 and 1 at 3.38 Å)"}, "shortest_distances_of_other_pairs_Å": {"Ga–Ga": 3.6}, "lowest_mixture_of_other_formulas": [{"formula": "Ni11As8", "space_group": "P4_12_12", "share_of_atoms": 0.337, "formation_energy_eV_per_atom": -0.309, "structure_is_from": "the Materials Project"}, {"formula": "NiIn", "space_group": "P6/mmm", "share_of_atoms": 0.333, "formation_energy_eV_per_atom": -0.222, "structure_is_from": "the Materials Project"}, {"formula": "Ni5GaAs", "space_group": "P4/mmm", "share_of_atoms": 0.174, "formation_energy_eV_per_atom": -0.284, "structure_is_by_analogy": true}, {"formula": "Ni5Ga3", "space_group": "Cmmm", "share_of_atoms": 0.156, "formation_energy_eV_per_atom": -0.359, "structure_is_from": "the Materials Project"}], "energy_above_that_mixture_meV_per_atom": 102}, "structure": {"cell": {"a": 5.096, "b": 5.086, "c": 13.501, "beta": 95.57}, "sites": [["Ni", "2a", 0, 0, 0], ["Ni", "4i", 0.1055, 0, 0.4106], ["Ni", "8j", 0.2153, 0.2497, 0.8698], ["In", "4i", 0.389, 0, 0.5997], ["Ga", "2b", 0, 0.5, 0], ["As", "4i", 0.0634, 0, 0.238]], "relaxed_in": "r²SCAN", "before_relaxation": {"source": "a calculated one from the Alexandria database", "space_group": "C2/m", "cell": {"a": 5.165, "b": 5.146, "c": 13.586, "beta": 95.8}, "sites": [["Ni", "2a", 0, 0, 0], ["Ni", "4i", 0.1058, 0, 0.4135], ["Ni", "8j", 0.2142, 0.2497, 0.8688], ["In", "4i", 0.3911, 0, 0.6016], ["Ga", "2b", 0, 0.5, 0], ["As", "4i", 0.0655, 0, 0.2396]]}}, "notes_on_the_results": {"notes": ["Through its 4 As, In shares edges with 4 In, and corners with 4 In (In–As–In 99°). That count leaves out Ni and Ga.", "The formation energy is relative to ferromagnetic fcc Ni, tetragonal In, α-Ga and black As (not its usual form).", "No lower state came from starting with parallel spins."]}, "run_times": {"relaxation_and_ground_state": ["The learned potential PET-OMat, first guess at the structure, which DFT may not use (12 atoms): 10 s on 4 vCPUs (AMD EPYC).", "r²SCAN single point, 2 runs (12 atoms): 15 s (192 k-points, light settings) and 18 s (64 k-points, spin-polarised) on 4 vCPUs (Intel Xeon).", "r²SCAN single point, 3 runs (12 atoms): from 6 s (192 k-points, spin-polarised, light settings) to 27 s (588 k-points) on 16 vCPUs, summing to 48 s.", "r²SCAN relaxation, 2 runs (12 atoms): 34 s (256 k-points, 6 steps) and 48 s (588 k-points, 5 steps) on 16 vCPUs (Intel Xeon).", "r²SCAN single point with band energies (12 atoms, 256 k-points, bands at 367 k-points): 25 s on 16 vCPUs (Intel Xeon).", "Together these used 44 vCPU-minutes."]}}